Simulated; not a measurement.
{"formula": "AgInS2", "space_group": "R-3m", "property": "lattice thermal conductivity", "of": {"temperature_K": 300}, "method": {"name": "the phonons' Boltzmann equation with three-phonon, four-phonon and isotope scattering, and wave-like tunnelling between branches, on forces from r²SCAN", "program": "The DFT code, phono3py 4.13 and FourPhonon 1.3, with our own scripts for the force constants", "known_error": "In our test of r²SCAN near 300 K on 44 crystals that are bonded in three dimensions, it lay typically 13% above single crystals' measured values and 50% above polycrystals', and one in ten was off by a factor of 2."}, "notes": ["The crystal is taken as perfectly ordered, and any mixing of its elements on one kind of site, as in a solid solution, would usually lower the conductivity, and greatly if their masses differ widely.", "The conductivity is a mean over directions, for the perfect lattice as it is at 0 K, whether or not that survives to this temperature.", "The force constants were fitted to the forces in 108 randomly displaced supercells, with Born charges found by perturbation theory with r²SCAN.", "The strongest bonds set the cubic forces' share, which says little of a loosely held atom.", "The carriers' medians are weighted by the heat that each mode carries, and that of the free path needn't be the product of the other two. These medians follow whichever modes still carry the heat, so more scattering can raise them.", "Branches are counted from the lowest at each wavevector.", "The phonons' mesh has 3,969 wavevectors, and a listed mode's share of the heat is that of all its equivalent wavevectors together. The modes nearest Γ also stand for the longer waves that the mesh misses, so their shares, and those of the lowest frequencies, depend on the mesh. The four-phonon rates are sampled at random, so the lifetime and share of a mode that is scattered mostly that way can be far off.", "Tunnelling between branches is in the conductivity, and is left out of the shares of the heat and of the medians.", "Wavevectors q are in the reciprocal axes of the conventional cell.", "The remaining notes are on the crystal's structure and ground state.", "A crystal with this formula and space group has been made, but this one began from another, predicted structure, and needn't have the same arrangement of atoms.", "r²SCAN puts Cu's and Ag's filled d levels too high, so such a compound's gap is typically 0.6 to 1.1 eV too narrow, and can close."], "caution": "Some of these results are doubtful; see the notes after them.", "values": {"conductivity_W_per_m_K": 4.0, "conductivity_by_axis_W_per_m_K": {"a": 3.8, "b": 3.8, "c": 4.6}, "isotopically_pure_conductivity_W_per_m_K": 4.0, "conductivity_in_100_nm_grains_W_per_m_K": 3.1, "conductivity_by_axis_within_one_100_nm_grain_W_per_m_K": {"a": 2.8, "b": 2.8, "c": 3.7}, "frequency_below_which_heat_is_carried_in_100_nm_grains_cm-1": {"50%": 70, "90%": 192}, "percent_of_heat_by_the_lowest_three_branches_in_100_nm_grains": 41, "lattice_thermal_diffusivity_mm2_per_s": 2.5, "isochoric_heat_capacity_MJ_per_m3_K": 1.59, "heat_carriers": {"median_free_path_nm": 16, "median_speed_km_per_s": 2.3, "median_lifetime_ps": 6.5, "percent_of_heat_capacity_that_carries_half_the_heat": 3.1}, "frequency_below_which_heat_is_carried_cm-1": {"50%": 59, "90%": 155}, "percent_of_heat_by_frequency_cm-1": {"0 to 25": 22, "25 to 50": 22, "50 to 75": 17, "75 to 100": 16, "100 to 125": 9, "125 to 150": 2, "150 to 175": 2, "175 to 200": 1, "200 to 225": 2, "over 225": 5}, "percent_of_heat_by_branch": {"1": 16, "2": 20, "3": 14, "4": 18, "5": 20, "6": 4, "7 to 12": 8}, "modes_that_carry_the_most_heat": [{"branch": 3, "at": "q = (1/21, 0, 0)", "equivalent_wavevectors": 6, "frequency_cm-1": 18, "speed_km_per_s": 3.5, "lifetime_ps": 75, "percent_of_heat": 2.7}, {"branch": 2, "at": "q = (1/21, 0, 0)", "equivalent_wavevectors": 6, "frequency_cm-1": 10, "speed_km_per_s": 2.1, "lifetime_ps": 120, "percent_of_heat": 1.6}, {"branch": 2, "at": "q = (2/21, 1/21, 1/3)", "equivalent_wavevectors": 12, "frequency_cm-1": 27, "speed_km_per_s": 3.3, "lifetime_ps": 36, "percent_of_heat": 1.5}, {"branch": 2, "at": "q = (1/21, 1/21, 1/3)", "equivalent_wavevectors": 12, "frequency_cm-1": 25, "speed_km_per_s": 2.5, "lifetime_ps": 51, "percent_of_heat": 1.3}, {"branch": 2, "at": "q = (0, 1/21, 1/3)", "equivalent_wavevectors": 6, "frequency_cm-1": 17, "speed_km_per_s": 3.0, "lifetime_ps": 53, "percent_of_heat": 1.3}, {"branch": 1, "at": "q = (1/21, 1/21, 1/3)", "equivalent_wavevectors": 12, "frequency_cm-1": 18, "speed_km_per_s": 2.1, "lifetime_ps": 62, "percent_of_heat": 1.1}, {"branch": 2, "at": "q = (1/21, 0, 1/3)", "equivalent_wavevectors": 6, "frequency_cm-1": 18, "speed_km_per_s": 3.0, "lifetime_ps": 48, "percent_of_heat": 1.1}, {"branch": 2, "at": "q = (2/21, 0, 1/3)", "equivalent_wavevectors": 6, "frequency_cm-1": 26, "speed_km_per_s": 3.3, "lifetime_ps": 44, "percent_of_heat": 1.0}], "heat_capacity_weighted_anharmonic_linewidth_percent_of_frequency": 3.3, "that_linewidth_without_four_phonon_scattering_percent": 2.2, "cubic_forces_at_classical_thermal_displacements_percent_of_harmonic": 20, "four_phonon_percent_of_heat_carrying_phonons_scattering": 21, "tunnelling_percent_of_conductivity": 2}, "structure": {"cell": {"a": 3.852, "c": 22.443}, "sites": [["Ag", "3a", 0, 0, 0], ["In", "3b", 0, 0, 0.5], ["S", "6c", 0, 0, 0.1046]], "relaxed_in": "r²SCAN", "starting_structure": "a calculated one from the Alexandria database"}, "ground_state": {"method": "r²SCAN", "program": "dft", "energy_above_hull_meV_per_atom": 43, "magnetic_order": "none"}, "notes_on_the_results": {"notes": ["The conductivity would be 44% higher without four-phonon scattering, and 1% lower in the relaxation-time approximation. The rise without four-phonon scattering is more than those collisions' share suggests, partly since it rests on modes with little other scattering, which are sampled coarsely.", "Our own correction for the longest sound waves, which phono3py's mesh samples poorly, gives 5% of the conductivity.", "The grains' walls are taken to scatter every phonon. The conductivity in grains includes 0.10 W/(m K) of tunnelling, which was calculated again with the walls' scattering added to the modes' widths. The values by axis within one grain include tunnelling.", "By the fitted force constants, the lowest optical mode at Γ is 54 cm⁻¹, moving the atoms mostly perpendicular to c, with 62% of its kinetic energy on Ag and 31% on In; and the lowest mode of the waves that double the cell, at q = (0, 0, 3/2), is 9 cm⁻¹, moving the atoms mostly perpendicular to c, with 66% of its kinetic energy on In and 34% on S. Under 40 cm⁻¹ the fit can be off by tens of cm⁻¹, and can hide a weak instability. A mode can be low because its atoms are heavy, so these shares needn't show which atom is held most loosely.", "In its harmonic spectrum, by frozen waves, a mode at Γ or on the zone's boundary is too soft, beside the calculation's noise, to be sure of its frequency or that it's real.", "The remaining notes are on the crystal's structure and ground state.", "The crystal lies 43 meV per atom above another structure of this formula, a measured one (COD 1509402) in space group I-42d."]}, "run_times": {"this_property": ["Drawing of randomly displaced supercells: 1 s on 4 vCPUs (AMD EPYC).", "r²SCAN single point, 26 runs (32 atoms): from 6 s (12 k-points) to 18 s (24 k-points) on 16 vCPUs, summing to 4.8 min.", "r²SCAN single point, 86 runs: from 8 s (20 atoms, 12 k-points) to 32 s (24 atoms, 18 k-points) on 4 vCPUs (AMD EPYC), summing to 25 min.", "r²SCAN DFPT permittivity and Born charges with their ground state (4 atoms, 196 k-points, further k-points of its own for the field's response): 26 s on 4 vCPUs (AMD EPYC).", "phono3py and FourPhonon, phonon Boltzmann transport with three-phonon scattering and randomly sampled four-phonon processes, after a fit of force constants to given forces (4 atoms, 3,969 three-phonon q-points): 4.1 min on 16 vCPUs (AMD EPYC).", "Together these used 4.1 vCPU-hours."]}}